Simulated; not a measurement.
{"formula": "TlIr(SO4)2", "space_group": "P-3", "property": "band gap", "method": {"name": "HSE06, without phonons or spin–orbit coupling, but for the values that name the coupling", "program": "dft", "known_error": "We have no test on such crystals, and in our tests on nine compounds of Pd, Pt or Ir without moments, none an oxide, fluoride or chloride, HSE06 missed the measured gap by 0.3 eV on average, either way."}, "notes": ["If this gap lies between the filled and the empty d levels of Ir, excitations within that shell can absorb light far below it.", "HSE06's band edges were sought on its k-mesh, at points where the ground state's bands lie at or near their edges, and where its own levels pointed to a narrower gap. So a place that symmetry doesn't fix is usually taken from those bands, and is only rough.", "The change that spin–orbit coupling makes to the gap is from HSE06 made self-consistent with it.", "Coordinates of k are in the reciprocal axes of the conventional cell."], "values": {"band_gap_eV": 4.33, "gap_type": "indirect, but nearly direct", "valence_top_at": "near k = (0.42, −0.31, 0.2)", "conduction_bottom_at": "near k = (0.15, 0.22, 0.14)", "least_direct_gap_eV": 4.35, "least_direct_gap_at": "near k = (0.17, 0.23, 0.04)", "band_gap_with_spin_orbit_eV": 4.24, "gap_type_with_spin_orbit": "direct, or nearly so", "least_direct_gap_with_spin_orbit_eV": 4.24}, "structure": {"cell": {"a": 4.744, "c": 8.579}, "sites": [["Tl", "1a", 0, 0, 0], ["Ir", "1b", 0, 0, 0.5], ["S", "2d", "1/3", "2/3", 0.2972], ["O", "2d", "1/3", "2/3", 0.1274], ["O", "6g", 0.0449, 0.3598, 0.3535]], "relaxed_in": "r²SCAN", "starting_structure": "a calculated one from the Open Quantum Materials Database"}, "ground_state": {"method": "r²SCAN", "program": "dft", "energy_above_hull_meV_per_atom": 0, "band_gap_eV": 2.83, "band_gap_with_spin_orbit_eV": 2.74, "magnetic_order": "none"}, "run_times": {"this_property": ["HSE06 single point with band energies, 2 runs (12 atoms): 14 s (32 k-points, bands at 4 k-points) and 23 s (75 k-points, bands at 6 k-points) on 16 vCPUs (Intel Xeon).", "HSE06+SOC single point with band energies (12 atoms, 32 k-points, bands at 4 k-points): 90 s on 16 vCPUs (AMD EPYC).", "Together these used 34 vCPU-minutes."]}}